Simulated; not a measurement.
{"formula": "LaCuAgIn", "space_group": "F-43m", "property": "relaxed structure and formation energy", "method": {"name": "r²SCAN", "program": "dft", "known_error": "On alloys and other crystals with few anions or none in our tests, it missed measured formation enthalpies by 0.05 eV per atom and volumes by 1.5% on average. Its competing phases and elements may have used any of our builds. Put on one zero, their energies agreed within 0.13 meV per atom in nine of ten, but about one magnetic run in fifty ended in another state."}, "notes": ["A learned potential took the relaxation's first steps, and DFT finished it. No distortion of lower symmetry was looked for, except any that an order of spins or orbitals brings, so the crystal may be unstable against one.", "The hull is built from a list of measured and predicted phases of these elements, in the same method. Most of those were relaxed by a learned potential and then loosely by DFT, which in a few left the potential's cell as it was.", "In our tests the cohesive energies of 22 transition metals missed by 0.4 eV per atom on average, and a compound carries its elements' errors in proportion.", "The states at the Fermi level are averaged over about 0.1 eV.", "The formation energy is relative to double hcp La, fcc Cu, fcc Ag and tetragonal In.", "Our list of phases has no other structure of this formula, so none was compared."], "values": {"formation_energy_eV_per_atom": -0.326, "energy_above_hull_meV_per_atom": 85, "cohesive_energy_eV_per_atom": 3.6, "band_gap_eV": 0.0, "states_at_fermi_level_per_eV_per_atom": 0.35, "unenhanced_sommerfeld_coefficient_mJ_per_K2_per_mol_of_atoms": 0.83, "density_g_per_cm3": 8.09, "volume_Å3_per_atom": 21.82, "magnetic_order": "none", "dimensions_of_bonding": 3, "is_polar": false, "nearest_neighbours_Å": {"Cu–In": 3.05, "La–Ag": 3.05}, "neighbours": {"La": "4 Ag at 3.05 Å, 4 Cu at 3.05 Å and 6 In at 3.52 Å", "Cu": "4 In at 3.05 Å, 4 La at 3.05 Å and 6 Ag at 3.52 Å", "Ag": "4 La at 3.05 Å, 4 In at 3.05 Å and 6 Cu at 3.52 Å", "In": "4 Cu at 3.05 Å, 4 Ag at 3.05 Å and 6 La at 3.52 Å"}, "lowest_mixture_of_other_formulas": [{"formula": "LaAgIn", "space_group": "Imm2", "share_of_atoms": 0.55, "formation_energy_eV_per_atom": -0.546, "structure_is_from": "Alexandria"}, {"formula": "LaCu5In", "space_group": "Pnnm", "share_of_atoms": 0.35, "formation_energy_eV_per_atom": -0.233, "structure_is_from": "the Materials Project"}, {"formula": "LaAg4In", "space_group": "F-43m", "share_of_atoms": 0.1, "formation_energy_eV_per_atom": -0.29, "structure_is_from": "Alexandria"}], "energy_above_that_mixture_meV_per_atom": 85}, "structure": {"cell": {"a": 7.042}, "sites": [["La", "4a", 0, 0, 0], ["Cu", "4c", 0.25, 0.25, 0.25], ["Ag", "4d", 0.75, 0.75, 0.75], ["In", "4b", 0.5, 0.5, 0.5]], "relaxed_in": "r²SCAN", "before_relaxation": {"source": "a calculated one from the Open Quantum Materials Database", "space_group": "F-43m", "cell": {"a": 7.139}, "sites": [["La", "4a", 0, 0, 0], ["Cu", "4c", 0.25, 0.25, 0.25], ["Ag", "4d", 0.75, 0.75, 0.75], ["In", "4b", 0.5, 0.5, 0.5]]}}, "notes_on_the_results": {"notes": ["No lower state came from starting with parallel or opposed spins."]}, "run_times": {"relaxation_and_ground_state": ["The learned potential PET-MAD, first guess at the structure, which DFT may not use (4 atoms): 11 s on 4 vCPUs (AMD EPYC).", "r²SCAN single point, 9 runs: from 5 s (4 atoms, 7×7×7 k-mesh, light settings) to 21 s (8 atoms, 256 k-points, spin-polarised, light settings) on 4 vCPUs, summing to 95 s.", "r²SCAN relaxation, 2 runs (4 atoms): 8 s (432 k-points, 3 steps) and 39 s (14×14×14 k-mesh, 4 steps) on 4 vCPUs.", "r²SCAN single point with band energies (4 atoms, 8×8×8 k-mesh, bands at 96 k-points): 10 s on 4 vCPUs (AMD EPYC).", "Together these used 11 vCPU-minutes."]}}